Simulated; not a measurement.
{"formula": "Sc5Au4Sn", "space_group": "P4/mmm", "property": "orbital make-up of the electronic states", "method": {"name": "r²SCAN, with Löwdin's projections of the states", "program": "our DFT code", "known_error": "In our tests on 61 crystals, our DFT code and VASP agreed within 0.05 eV on a centre and 1 point on a share nine times in ten, but another choice of orbitals often changes a share by 10 to 60% of itself, and typically moves a centre by 0.1 eV, or by 0.3 for an early metal's d and 0.7 for a metal's p."}, "notes": ["Our DFT code projects the states on free atoms' orbitals, made orthogonal by Löwdin's method, and our own script averages over energy, so counts and shares are approximate.", "A shell's centre is the mean energy of the middle 80% of its filled states, over all its element's atoms, and its marks are the means around their 10% and 90% points. Its count includes its share of the bonds, so a formally empty shell has one too.", "Energies are from the Fermi level, and states are counted down to −12 eV, or −17 for Sc 3d, Sn 5s and Sn 5p. A shell may have gaps between its marks, so its centre is a mean and needn't be a level. Weight in a distant band can pull a mark far out, and the centre too.", "Densities of states are of both spins, and are converged to about 5%, except beside narrow peaks and in dips. Those at the Fermi level are averaged over about 0.1 eV, so beside a steep edge they take in its tail.", "The rest of the states lies in shells that aren't named, such as most elements' outer s, or in no orbital, as between the atoms. Most metals' empty p shells aren't projected on, so their neighbours' counts and shares take in part of that weight.", "The d shell of Sc is wide enough to take in part of the neighbours' states, so its weight in the filled states and at the Fermi level can be too high.", "These states are calculated without spin–orbit coupling, which would split Au 5d and Sn 5p."], "caution": "The crystal's structure or ground state is in some doubt; see the notes after the results.", "structure": {"cell": {"a": 3.376, "c": 17.609}, "sites": [["Sc", "1a", 0, 0, 0], ["Sc", "2g", 0, 0, 0.1923], ["Sc", "2g", 0, 0, 0.3856], ["Au", "2h", 0.5, 0.5, 0.0962], ["Au", "2h", 0.5, 0.5, 0.2867], ["Sn", "1d", 0.5, 0.5, 0.5]], "relaxed_in": "r²SCAN", "starting_structure": "a calculated one from the Alexandria database"}, "values": {"filled_shells": {"Sc 3d": {"electrons_per_atom": 1.9, "centre_eV": -2.36, "lower_mark_eV": -5.9, "upper_mark_eV": -0.2}, "Au 5d": {"electrons_per_atom": 9.6, "centre_eV": -5.25, "lower_mark_eV": -6.0, "upper_mark_eV": -4.1}, "Sn 5s": {"electrons_per_atom": 1.5, "centre_eV": -7.87, "lower_mark_eV": -9.8, "upper_mark_eV": -3.6}, "Sn 5p": {"electrons_per_atom": 3.1, "centre_eV": -3.07, "lower_mark_eV": -6.3, "upper_mark_eV": -1.1}}, "states_at_the_fermi_level_per_eV_per_atom": 0.67, "mean_states_per_eV_per_atom_in_ranges_from_the_fermi_level": {"−1.5 to 0 eV": 0.52, "−0.3 to 0 eV": 0.59, "0 to 0.3 eV": 0.83, "0 to 1.5 eV": 1.21}, "shares_at_the_fermi_level_percent": {"Sc 3d": 71, "Au 5d": 6, "Sn 5p": 3, "Sn 5s": 1, "the rest": 19}, "states_at_the_fermi_level_per_eV_per_atom_of_its_element": {"Sc 3d": 0.95, "Au 5d": 0.095, "Sn 5s": 0.062, "Sn 5p": 0.23}}, "ground_state": {"method": "r²SCAN", "program": "our DFT code", "energy_above_hull_meV_per_atom": 51, "magnetic_order": "ferromagnetic", "kind_of_order_is_decided_in_this_method": false}, "notes_on_the_results": {"notes": ["Within 1.5 eV of the Fermi level the density of states, per eV and atom and averaged over about 0.1 eV, is highest (1.67) at +1.05 eV. Within 1.5 eV of the Fermi level it is lowest (0.34) at the lower end of that range.", "The remaining notes are on the crystal's structure and ground state.", "The magnetic order is undecided, since the lowest states are too close to rank with confidence. DFT often gives a metal weak moments that the real one lacks, so this one's may not be real."]}, "run_times": {"this_property": ["Our DFT code, r²SCAN single point with density of states (10 atoms, 363 k-points, 1,444-point k-mesh for the density of states, spin-polarised): 40 s on 16 vCPUs (AMD EPYC)."]}}